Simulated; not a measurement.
{"formula": "CsBa2NpO5", "space_group": "Immm", "property": "magnetic ground state among collinear orders", "method": {"name": "r²SCAN+U (U = 1 eV on Np)", "program": "dft", "known_error": "Our tests don't give its error for the magnetic order of a compound of Np or Pu, and it can choose the wrong order, or give one to a crystal that really has none."}, "notes": ["The moments are spins alone, and a site's is that within a sphere whose radius is about 0.4 of its atom's shortest bond.", "A label such as O2 counts that element's sites, in the structure's order.", "The values with spin–orbit coupling rest on a further run, with no atom moved and the spins started along c. All the others leave it out. A small change in an actinide's spin doesn't show that the coupling matters little.", "The moments on neptunium are the spins alone, without the orbital moment, which opposes the spin and is usually as large or larger. The real moments on neptunium, and their order, may be quite different, or they may vanish.", "With spin–orbit coupling a gap in r²SCAN+U is usually too narrow, so it needn't be nearer the real one than the gap without."], "caution": "Some of these results are doubtful; see the notes after them.", "values": {"magnetic_order": "antiferromagnetic", "kind_of_order_is_decided_in_this_method": true, "net_moment_μB_per_formula_unit": 0.0, "site_moments_μB": {"Np": [1.85, -1.85], "O2": [0.06, -0.06]}, "with_spin_orbit": {"sizes_of_spin_moments_μB": {"Np": 1.73}}, "without_it_on_the_same_k_points": {"sizes_of_spin_moments_μB": {"Np": 1.85}}, "list_of_orders": [{"order": "the ground state's order (spins opposed in all of the Np–Np pairs at 4.47 Å, none at 6.69 Å and half at 7.29 Å)", "energy_meV_per_magnetic_atom": -3.3}, {"order": "spins opposed in all of the Np–Np pairs at 4.47 Å, all at 6.69 Å and half at 7.29 Å", "energy_meV_per_magnetic_atom": -3.3}, {"order": "spins opposed in none of the Np–Np pairs at 4.47 Å, none at 6.69 Å and all at 7.29 Å", "energy_meV_per_magnetic_atom": -0.2}, {"order": "spins opposed in none of the Np–Np pairs at 4.47 Å, all at 6.69 Å and half at 7.29 Å", "energy_meV_per_magnetic_atom": -0.1}, {"order": "parallel spins", "energy_meV_per_magnetic_atom": 0}]}, "structure": {"cell": {"a": 4.467, "b": 6.689, "c": 12.159}, "sites": [["Cs", "2a", 0, 0, 0], ["Ba", "4j", 0.5, 0, 0.2752], ["Np", "2c", 0.5, 0.5, 0], ["O", "2d", 0.5, 0, 0.5], ["O", "8l", 0, 0.2102, 0.3688]], "relaxed_in": "r²SCAN+U (U = 1 eV on Np)", "starting_structure": "a calculated one from the Alexandria database"}, "ground_state": {"method": "r²SCAN+U", "program": "dft", "energy_above_hull_meV_per_atom": 0}, "notes_on_the_results": {"notes": ["By their coarse meshes of k-points, the list's energies can be several meV off.", "Spins are opposed in all of the Np–Np pairs at 4.47 Å. The spins form alternating (101) layers, 4.2 Å apart. The pairs that O bridges at over 140° are Np–O–Np at 4.47 Å (180°), all opposed.", "This is the lowest state found from six collinear starts. The list's distances and energies, per Np, are from rougher runs with fewer k-points, on the structure relaxed from parallel spins. With the full k-points, and relaxed only where that promised a gain, this state lies 3.3 meV per Np below parallel spins. Relaxing this order promised next to no gain, so its structure is the one to which the parallel start relaxed. The list leaves out the state without moments, which lies at +707.", "The electrons with a U may settle in several states, and this is the lowest that a search found in this cell."]}}